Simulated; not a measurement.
{"reaction": "GaH2Ph → GaH2 + Ph", "what": "Loss of Ph from dihydrido(phenyl)gallium as a radical, in the gas", "ligands": {"Ph": "phenyl"}, "about": "Each species is calculated as one uncharged molecule in vacuum, in its lowest form found, whatever its form in a real solid, liquid or vapour. Molecules are chosen to fill series, and some have never been made.", "series": ["Loss of Ph from MH2Ph as a radical, in the gas", "Loss of X from GaH2X as a radical, in the gas", "Loss of Ph from GaPhZ2 as a radical, in the gas"], "method": {"program": "The DFT code, in Gaussian basis sets, with all electrons and scalar relativity (X2C).", "structures": "Shapes, conformers and spins were searched with the learned potential OrbMol-v2. The lowest few of each spin were then relaxed in PBE0-D3(BJ), which also gave the harmonic vibrations. That used x2c-TZVPPall on C and H, and the energies' basis on other atoms.", "energies": "Single points on those structures, each with a search for lower electronic states, in x2c-TZVPPall (quadruple zeta from K on) with added diffuse functions, and with no counterpoise correction. Open shells are unrestricted, and so is a singlet where that lowers it. Each species has the spin that is lowest in ωB97M-V, which is the main method. ωB97M(2) is a double hybrid.", "CCSD(T)": "On restricted Hartree–Fock orbitals, in x2c-TZVPPall, plus MP2's change on going to x2c-QZVPPall with added diffuse functions. Hf to Hg instead have cc-pwCVTZ-PP and cc-pwCVQZ-PP, with core potentials. The valence is correlated, with any shells just under it, and the rest is frozen. It isn't extrapolated to a complete basis.", "thermal_terms": "An ideal gas at 1 bar, of rigid rotors with PBE0-D3(BJ)'s unscaled harmonic vibrations. The entropy of modes under about 100 cm⁻¹ is damped by Grimme's formula. Only one conformer counts, so entropies and free energies of floppy molecules are rough. All the methods share these terms, and the spin–orbit shift.", "charges_and_bond_orders": "Intrinsic charges and spin populations come from the DFT code's own form of intrinsic atomic orbitals, and bond orders are Wiberg–Mayer indices in similar orbitals.", "spin_orbit_coupling": "Only degenerate radicals' first-order lowering is counted, from their PBE0 orbitals, or for a free atom from the DFT code's built-in PBE atom."}, "check_against_measurements": "This reaction counts as unchecked, as the check had too few cases like it. On 36 measured main-group bond enthalpies (nearly all to H, halogens or alkyls, and none of them to Ga or In), ωB97M-V is off by a mean of 10 kJ/mol (3.1%), and passes the marks that were set beforehand.", "check_of_the_search": "Of 139 random reactions that were searched again, with 2.5 times the effort and other random starts, 0 of 263 species and 2 of 32 saddles came out over 4 kJ/mol lower. The largest fall in a barrier was 41 kJ/mol (13%). The reaction enthalpies moved by a mean of 0.1 kJ/mol (0.04%). That leaves out 1 whose repeat hadn't ended.", "products_less_reactants": {"enthalpy_at_298_K_kJ_per_mol": {"ωB97M-V": 364.7, "PBE0-D3(BJ)": 352.4, "r²SCAN-D4": 337.7, "ωB97M(2)": 372.8, "CCSD(T)": 370.4}, "agreement": "The 5 values agree on its sign. They span 35 kJ/mol, or 10% of ωB97M-V's.", "its_parts_kJ_per_mol": {"ωB97M-V electronic energy": 377.6, "spin–orbit shift": 0.0, "PBE0-D3(BJ) zero-point energy": -16.0, "heating to 298 K": 3.1}, "PBE0-D3(BJ)_entropy_at_298_K_J_per_mol_K": 166, "ωB97M-V_Gibbs_energy_at_1_bar_kJ_per_mol": {"298 K": 315, "500 K": 281, "700 K": 248}, "D3(BJ)_dispersion's_part_of_PBE0's_value_kJ_per_mol": 8.0}, "the_broken_bond_in_PBE0-D3(BJ)": {"ligand": "Ph", "distances_Å": {"Ga–C": 1.939}, "bond_order": 0.91, "relaxed_force_constant_N_per_m": 255, "ligand's_intrinsic_charge_e": -0.26, "ligand's_Bader_charge_e": -0.43, "electronic_energy_to_part_the_unrelaxed_fragments_kJ_per_mol": 379, "their_relaxation_afterwards_kJ_per_mol": {"the rest": -1, "the ligand": -14}}, "ceilings_on_the_rate": {"method": "A rough ceiling, as no path was searched: the equilibrium constant, times the rate at which the two products would rejoin if every collision of hard spheres 5 Å across did so, and at most kT/h. A barrier to rejoining, a change of spin or the need to line up makes the real rate lower, perhaps by powers of ten. It's the forward rate alone, in the high-pressure limit, so a small molecule at a reactor's pressure can be far slower, and a surface far faster. The rates aren't checked against measurements, and an error of 10 kJ/mol changes one 8-fold at 300 °C. The methods share their entropies, whose error can be tenfold too, and isn't in the spread.", "200 °C": {"log10_of_the_rate_per_s": {"ωB97M-V": -21.8, "PBE0-D3(BJ)": -20.4, "r²SCAN-D4": -18.8, "ωB97M(2)": -22.7, "CCSD(T)": -22.4}, "spread_across_methods_in_powers_of_ten": 3.9, "in_ωB97M-V": {"set_by": "the products' parting", "ΔH_kJ_per_mol": 364, "log10_of_the_prefactor_of_exp(−ΔH/RT)_per_s": 18.4}}, "300 °C": {"log10_of_the_rate_per_s": {"ωB97M-V": -14.8, "PBE0-D3(BJ)": -13.7, "r²SCAN-D4": -12.3, "ωB97M(2)": -15.5, "CCSD(T)": -15.3}, "spread_across_methods_in_powers_of_ten": 3.2, "in_ωB97M-V": {"set_by": "the products' parting", "ΔH_kJ_per_mol": 363, "log10_of_the_prefactor_of_exp(−ΔH/RT)_per_s": 18.3}}, "400 °C": {"log10_of_the_rate_per_s": {"ωB97M-V": -9.9, "PBE0-D3(BJ)": -9.0, "r²SCAN-D4": -7.8, "ωB97M(2)": -10.5, "CCSD(T)": -10.3}, "spread_across_methods_in_powers_of_ten": 2.7, "in_ωB97M-V": {"set_by": "the products' parting", "ΔH_kJ_per_mol": 361, "log10_of_the_prefactor_of_exp(−ΔH/RT)_per_s": 18.1}}}, "species": [{"species": "GaH2Ph", "name": "dihydrido(phenyl)gallium", "formula": "C6H7Ga", "spin": "singlet", "starts_relaxed": {"by the learned potential": 24, "by DFT, until clearly higher": 1}, "in_PBE0-D3(BJ)": {"bonds_to_the_centre": [{"ligand": "H", "count": 2, "distances_Å": {"Ga–H": 1.556}, "bond_order": 0.94, "relaxed_force_constant_N_per_m": 225, "ligand's_intrinsic_charge_e": -0.16}, {"ligand": "Ph", "count": 1, "distances_Å": {"Ga–C": 1.939}, "bond_order": 0.91, "relaxed_force_constant_N_per_m": 255, "ligand's_intrinsic_charge_e": -0.26}], "angles_degrees": {"C–Ga–H": [119], "H–Ga–H": [122]}, "centre's_charge_e": {"intrinsic": 0.57, "Bader": 1.22}, "dipole_moment_D": 1.04, "highest_filled_level_eV": -7.42, "orbital_gap_eV": 5.7, "zero_point_energy_kJ_per_mol": 273.0, "entropy_at_298_K_J_per_mol_K": 346, "strongest_harmonic_infrared_bands_[cm⁻¹,km/mol]": [[481, 58], [618, 125], [721, 45], [752, 214], [1975, 393]], "atoms_Å": "Ga 0.000 0.000 0.000; H -1.522 0.250 0.203; H 0.583 -0.430 -1.376; C 2.578 0.019 1.365; C 3.441 0.184 2.438; C 2.940 0.565 3.675; C 1.579 0.781 3.836; C 0.721 0.615 2.759; C 1.203 0.231 1.504; H 2.982 -0.279 0.403; H 4.504 0.016 2.312; H 3.612 0.693 4.515; H 1.187 1.078 4.802; H -0.341 0.787 2.898"}}, {"species": "GaH2", "name": "gallium dihydride", "formula": "H2Ga", "spin": "doublet", "⟨S²⟩_in_ωB97M-V": 0.752, "starts_relaxed": {"by the learned potential": 8, "by DFT, until clearly higher": 3}, "in_PBE0-D3(BJ)": {"bonds_to_the_centre": [{"ligand": "H", "count": 2, "distances_Å": {"Ga–H": 1.58}, "bond_order": 0.95, "relaxed_force_constant_N_per_m": 196, "ligand's_intrinsic_charge_e": -0.14}], "angles_degrees": {"H–Ga–H": [121]}, "centre's_charge_e": {"intrinsic": 0.29, "Bader": 0.75}, "centre's_intrinsic_spin_population": 0.84, "dipole_moment_D": 0.19, "highest_filled_level_eV": -5.59, "orbital_gap_eV": 3.2, "zero_point_energy_kJ_per_mol": 26.4, "entropy_at_298_K_J_per_mol_K": 225, "strongest_harmonic_infrared_bands_[cm⁻¹,km/mol]": [[737, 116], [1803, 93], [1872, 370]], "atoms_Å": "Ga 0.000 0.000 0.000; H -1.482 -0.367 0.408; H 0.833 -0.936 -0.963"}}, {"species": "Ph", "name": "phenyl radical", "formula": "C6H5", "smiles": "[c]1ccccc1", "spin": "doublet", "⟨S²⟩_in_ωB97M-V": 0.759}], "run_times": ["search over shapes, conformers and spins, with the learned potential OrbMol-v2, 3 runs (3 to 14 atoms): 17 to 74 s each on 4 vCPUs (AMD EPYC).", "PBE0-D3(BJ) relaxations and vibrations, in the DFT code (14 atoms): 127 s on 8 vCPUs (AMD EPYC).", "single points in four functionals, with PBE0's charges and bond orders, in the DFT code (14 atoms): 96 s on 8 vCPUs (AMD EPYC).", "PBE0-D3(BJ) relaxations and vibrations, in the DFT code, 2 runs (3 to 11 atoms): 28 to 53 s each on 4 vCPUs (AMD EPYC).", "single points in four functionals, with PBE0's charges and bond orders, in the DFT code, 2 runs (3 to 11 atoms): 19 to 41 s each on 4 vCPUs (AMD EPYC).", "CCSD(T) in a triple-zeta basis, and MP2 in a quadruple-zeta one, in the DFT code, 2 runs (11 to 14 atoms): 76 to 149 s each on 16 vCPUs (AMD EPYC).", "CCSD(T) in a triple-zeta basis, and MP2 in a quadruple-zeta one, in the DFT code (3 atoms): 11 s on 4 vCPUs (AMD EPYC).", "PBE0-D3(BJ) single points of the two unrelaxed fragments, in the DFT code (3 atoms): 9 s on 4 vCPUs (AMD EPYC)."]}